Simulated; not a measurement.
{"formula": "LiMn4O8", "space_group": "P2_12_12_1", "property": "magnetic ordering temperature, exchange couplings and magnons", "method": {"name": "r²SCAN+U (U = 1.7 eV on Mn) fit to collinear orders' energies, with a classical Monte Carlo", "program": "The DFT code and UppASD 6.0.2", "known_error": "On oxides and fluorides with a U it was mostly too low, and came within a quarter of the measured ordering temperature for 7 of 9 in our first test but only 1 of 11 in a second, where it gave 0.1 to 2 times the measured one, and it was far too high for a ferromagnetic iodide."}, "notes": ["These values belong to the calculated collinear order, which may well not be the real one, and another order would have others.", "The couplings are from the energies of collinear orders, with the relaxed crystal held. 20 runs were made, in cells of up to 52 atoms. The k-meshes have 27 points.", "The Curie–Weiss temperature is much rougher than an ordering temperature, and can have the wrong sign where couplings compete.", "A coupling's neighbours are the number of such pairs that an atom of its first site has, on average.", "With a U the couplings and magnons may still be too strong. Classical spins order too low, which can hide that in the temperature.", "An element's sites are numbered as they come in the structure.", "The remaining notes are on the crystal's structure and ground state.", "In our tests on oxides, the gap in r²SCAN with a U missed measured ones by 0.5 eV on average, and was about as often too wide as too narrow.", "r²SCAN+U can choose the wrong magnetic order, or give one to a crystal that really has none.", "With a U, an order of the d orbitals can distort a crystal far more than it really does."], "caution": "Some of these results are doubtful; see the notes after them.", "structure": {"cell": {"a": 8.079, "b": 8.092, "c": 8.36}, "sites": [["Li", "4a", 0.0052, 0.0047, 0.4991], ["Mn", "4a", 0.1205, 0.8719, 0.8741], ["Mn", "4a", 0.1216, 0.1263, 0.1249], ["Mn", "4a", 0.1251, 0.3825, 0.3658], ["Mn", "4a", 0.127, 0.6243, 0.614], ["O", "4a", 0.1043, 0.8994, 0.1342], ["O", "4a", 0.1051, 0.111, 0.8994], ["O", "4a", 0.1155, 0.616, 0.3865], ["O", "4a", 0.1162, 0.3894, 0.5931], ["O", "4a", 0.1346, 0.631, 0.8466], ["O", "4a", 0.1359, 0.1473, 0.3553], ["O", "4a", 0.1371, 0.3676, 0.1348], ["O", "4a", 0.1456, 0.8572, 0.6197]], "relaxed_in": "r²SCAN+U (U = 1.7 eV on Mn)", "starting_structure": "a measured one from the Crystallography Open Database"}, "values": {"neel_temperature_K": null, "mean_field_temperature_K": null, "curie_weiss_temperature_K": 32, "model_keeps_the_order": null, "magnon_bandwidth_meV": null, "mean_spins_with_what_they_induce_μB": {"Mn1": 4.0, "Mn3": 3.0, "Mn4": 3.0, "Mn2": 3.0}, "chief_couplings": [{"pair": "Mn3–Mn2", "distance_Å": 2.81, "neighbours": 1, "spins": "parallel", "J_meV": 7.4}, {"pair": "Mn3–Mn2", "distance_Å": 2.89, "neighbours": 1, "spins": "parallel", "J_meV": 5.5}, {"pair": "Mn4–Mn2", "distance_Å": 2.83, "neighbours": 1, "spins": "opposed", "J_meV": 6.0}, {"pair": "Mn4–Mn2", "distance_Å": 2.87, "neighbours": 1, "spins": "parallel", "J_meV": 5.5}, {"pair": "Mn3–Mn4", "distance_Å": 2.85, "neighbours": 1, "spins": "opposed", "J_meV": 5.7}, {"pair": "Mn3–Mn4", "distance_Å": 2.91, "neighbours": 1, "spins": "parallel", "J_meV": 3.5}, {"pair": "Mn1–Mn4", "distance_Å": 2.86, "neighbours": 1, "spins": "opposed", "J_meV": -18.6}, {"pair": "Mn1–Mn4", "distance_Å": 2.96, "neighbours": 1, "spins": "opposed", "J_meV": 2.5}, {"pair": "Mn1–Mn3", "distance_Å": 2.91, "neighbours": 1, "spins": "opposed", "J_meV": -12.6}, {"pair": "Mn1–Mn3", "distance_Å": 2.95, "neighbours": 1, "spins": "parallel", "J_meV": 7.9}, {"pair": "Mn1–Mn2", "distance_Å": 2.94, "neighbours": 1, "spins": "parallel", "J_meV": 6.9}, {"pair": "Mn1–Mn2", "distance_Å": 2.94, "neighbours": 1, "spins": "opposed", "J_meV": 3.4}]}, "ground_state": {"method": "r²SCAN+U", "program": "dft", "energy_above_hull_meV_per_atom": 34, "magnetic_order": "antiferromagnetic"}, "notes_on_the_results": {"notes": ["They are fitted to E = −Σ J e·e over pairs of unit vectors, so a positive J favours parallel spins. There are 16 couplings, out to 4.9 Å, which take in those of longer bonds. Of the couplings, 4 are too small to tell from none, and taken as none. The fit misses the energies by 1.0 meV per spin, where those energies span 26 meV per spin. So large a misfit could hide weak couplings that matter, so the results are rough.", "All of one atom's couplings add up to: Mn1 +40.1, Mn3 +31.2, Mn4 +13.5, Mn2 +15.9 meV. In such a sum each counts as positive where it favours this order. In the model, parallel spins lie 6.8 meV per spin above this order, with the structure held.", "Cooled in UppASD, the model ends in a spiral or canted state, 0.52 meV per spin below this order. That gain is 4.0% of the cooled state's energy. In that state the Mn4–Mn2 pairs at 2.83 Å that are opposed in this order have a mean cosine of +0.05, and the Mn3–Mn4 pairs at 2.85 Å that are opposed in this order have a mean cosine of −0.07. The gain is under twice what the fit misses its own energies by, so it doesn't show which state is really lower.", "In a classical Monte Carlo (UppASD) the cooled state orders at 28 K, against 110 K in mean field. Since that state isn't the collinear order that was calculated, neither of its temperatures is given as a value.", "With the same couplings, quantum spins that all had one S would have mean-field and Curie–Weiss temperatures (S + 1)/S times as large as these classical ones. But the model's moments differ in size, and if the real spins do too, no such factor holds.", "The remaining notes are on the crystal's structure and ground state.", "The crystal's relaxation began in space group P2_13 with 52 atoms in the primitive cell, and didn't keep that symmetry."]}, "run_times": {"this_property": ["r²SCAN+U single point, 20 runs (52 atoms, 3×3×3 k-mesh, spin-polarised): 19 to 77 s each on 16 vCPUs, summing to 14 min.", "UppASD, classical Heisenberg Monte Carlo temperature scan with the model's ground state (16 spins and 48 couplings per cell, supercells of some thousands of spins): 27 s on 16 vCPUs (AMD EPYC).", "Together these used 4.0 vCPU-hours."]}}